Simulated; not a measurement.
{"material": "Co(0001) on WO₃(001) (monoclinic tungsten trioxide structure)", "family": "metal films on oxides and halides", "design": {"metal": "Co(0001)", "substrate": "WO3(001)"}, "interface": "Co(0001) on WO₃(001) (monoclinic tungsten trioxide structure)", "metal_structure": "hcp", "model": "A clean film on a clean face, at 0 K. It is strained to a common cell with at least six of its atoms to a layer, and never to a smaller one or a multiple of that, even where the two lattices match, so it usually meets the face at many different sites. The work of adhesion is the work to part them, or twice the metal's surface energy if that is less. The contact angle follows from it by the Young–Dupré equation.", "method": "r²SCAN+rVV10 with PAW at 450 eV, in the DFT code. The learned potential PET-MAD searched for the face's reconstruction and the film's placing, and DFT relaxed the lowest that it found, with the ceramic's lower half held and the film's outer layers rigid. There is no dipole correction. Each material's crystal and surface energy, and an insulator's band edges, were calculated once beforehand, and aren't among this design's timed runs.", "check_against_measurements": {"summary": "The work of adhesion was compared with published wetting, mostly read at second hand (Harding 1970, Ogino 1973, Li 1992, Gladkikh 2015, and others). Nearly all is of liquid drops, whose works were divided by 0.78, the median ratio of the liquids' measured tensions to the calculated surface energies. On 46 pairs, changes were 0.73 J/m² off, against 0.84 for predicting none, but changes of substrate alone were no better than predicting none, and Fe, Co and Ni on silica came out about 1 J/m² too low. So the least change is supported only for a change of metal. A single contact angle, fitted to all pairs, does better, at 0.60. Pairs that reacted in the laboratory were left out, though some are allowed here, such as Ti on MgO. The angle was not scored, and the height and the barrier are unchecked. Three pairs that were found later, on Y₂O₃ and BaTiO₃, were missed by 0.4 to 0.6 J/m², and leave those figures nearly as they are. Only 16 of the listed crystals were compared, so the rest are unchecked, as are films of Sb, Bi and compounds.", "properties": {"work of adhesion": {"bar": "missed, with an error in a change of 0.73 J/m² where at most 0.45 was allowed, and 73% of signs right where 80% were needed", "least_change_taken_as_resolved": "0.8 J/m²"}}, "failed": {"a work of adhesion's change between two substrates": "an error in a change of 0.68 J/m², against a bar of 0.45 and 0.60 for predicting no change"}}, "warnings": ["A barrier below about 1 eV may be no barrier at all, since r²SCAN's Fermi level stops near its own conduction edge, which lies up to 0.8 eV below HSE06's.", "The pair was screened for reactions by a potential with no spin, which can miss this metal's.", "There is no Hubbard U, and no spin unless the metal is a magnet, so electrons that pass to the oxide's cations are poorly described."], "work_of_adhesion_J_per_m2": 1.01, "work_to_part_J_per_m2": 1.01, "work_to_part_before_sides_relax_J_per_m2": 1.96, "work_to_part_by_PET_MAD_J_per_m2": 0.87, "contact_angle_degrees": 127, "metal_surface_energy_J_per_m2": 2.55, "ceramic_surface_energy_mean_of_both_faces_J_per_m2": 0.64, "first_layer_above_highest_ceramic_atom_angstrom": 1.4, "first_layer_to_nearest_ceramic_atom": {"Co–O": {"least_angstrom": 1.95, "mean_angstrom": 2.52}, "Co–W": {"least_angstrom": 3.38, "mean_angstrom": 3.76}}, "in_the_top_angstrom_of_a_cell_of_the_bare_face": "2 O", "area_angstrom2": 108.2, "film_principal_strains": [0.0313, -0.0506], "angle_as_laid_between_film_shortest_in_plane_bond_and_face_shortest_repeat_degrees": 0.0, "k_mesh": [4, 2, 1], "electron_barrier_with_HSE06_edges_eV": 0.18, "ceramic_HSE06_gap_on_its_mesh_eV": 3.1, "barrier_range_over_the_middle_atoms_eV": 0.45, "barrier_definition": "The bulk's HSE06 conduction edge, lined up on the electrostatic potential at the slab's middle atoms, less the slab's r²SCAN+rVV10 Fermi level. The range is the span of those atoms' line-ups. That span is between single sites of a thin, relaxed slab, and isn't the mean's error. In 173 test designs the innermost atoms alone moved the mean by at most about 0.25 eV.", "bulk_HSE06_and_r2SCAN_edges_seconds_on_16_CPUs": 1172, "crystals": ["WO₃ is indexed in P21/c, with a = 7.277 Å, b = 7.432 Å, c = 10.402 Å, β = 132.9°, as DFT relaxed it. It started from the Crystallography Open Database's entry 2106382, which PET-MAD relaxed first."], "structure_relaxed_by_PET_MAD": {"cell_angstrom": [[7.277, 0.0, 0.0], [0.0, 14.865, 0.0], [0.0, 0.0, 33.927]], "elements": ["O", "O", "O", "O", "O", "O", "O", "O", "O", "O", "W", "W", "W", "W", "O", "O", "O", "O", "W", "W", "W", "W", "O", "O", "O", "O", "O", "O", "O", "O", "O", "O", "O", "O", "O", "O", "O", "O", "O", "O", "O", "O", "W", "W", "W", "W", "O", "O", "O", "O", "W", "W", "W", "W", "O", "O", "O", "O", "O", "O", "O", "O", "O", "O", "O", "O", "O", "O", "O", "O", "O", "O", "O", "O", "W", "W", "W", "W", "O", "O", "O", "O", "W", "W", "W", "W", "O", "O", "O", "O", "O", "O", "O", "O", "O", "O", "O", "O", "O", "O", "O", "O", "O", "O", "O", "O", "W", "W", "W", "W", "O", "O", "O", "O", "W", "W", "W", "W", "O", "O", "O", "O", "O", "O", "O", "O", "O", "O", "Co", "Co", "Co", "Co", "Co", "Co", "Co", "Co", "Co", "Co", "Co", "Co", "Co", "Co", "Co", "Co", "Co", "Co", "Co", "Co", "Co", "Co", "Co", "Co", "Co", "Co", "Co", "Co", "Co", "Co", "Co", "Co", "Co", "Co", "Co", "Co", "Co", "Co", "Co", "Co", "Co", "Co", "Co", "Co", "Co", "Co", "Co", "Co", "Co", "Co", "Co", "Co", "Co", "Co", "Co", "Co", "Co", "Co", "Co", "Co", "Co", "Co", "Co", "Co", "Co", "Co", "Co", "Co", "Co", "Co", "Co", "Co", "Co", "Co", "Co", "Co", "Co", "Co", "Co", "Co", "Co", "Co", "Co", "Co"], "positions_angstrom": [[2.496, 3.862, 5.516], [2.496, 11.294, 5.516], [5.544, 0.292, 5.5], [5.544, 7.724, 5.5], [6.014, 5.604, 7.262], [6.014, 13.036, 7.262], [0.443, 0.199, 7.166], [0.443, 7.631, 7.166], [0.349, 3.53, 7.195], [0.349, 10.962, 7.195], [5.916, 3.893, 7.898], [5.916, 11.325, 7.898], [2.147, 7.356, 7.901], [2.147, 14.789, 7.901], [2.436, 1.771, 7.266], [2.436, 9.203, 7.266], [1.993, 5.554, 7.687], [1.993, 12.986, 7.687], [2.249, 3.606, 7.164], [2.249, 11.038, 7.164], [5.81, 0.164, 7.158], [5.81, 7.596, 7.158], [4.001, 7.247, 7.718], [4.001, 14.679, 7.718], [4.058, 3.915, 7.767], [4.058, 11.347, 7.767], [5.695, 1.956, 7.661], [5.695, 9.389, 7.661], [6.216, 4.09, 9.584], [6.216, 11.522, 9.584], [1.895, 0.189, 9.588], [1.895, 7.621, 9.588], [6.154, 7.292, 9.467], [6.154, 14.724, 9.467], [1.942, 3.378, 9.484], [1.942, 10.81, 9.484], [2.492, 5.518, 11.187], [2.492, 12.951, 11.187], [4.108, 3.466, 11.165], [4.108, 10.898, 11.165], [4.07, 0.284, 11.188], [4.07, 7.716, 11.188], [2.287, 7.246, 11.736], [2.287, 14.679, 11.736], [5.888, 3.876, 11.767], [5.888, 11.308, 11.767], [6.212, 1.935, 11.24], [6.212, 9.367, 11.24], [5.605, 5.664, 11.728], [5.605, 13.096, 11.728], [5.929, 0.155, 11.164], [5.929, 7.587, 11.164], [2.243, 3.537, 11.184], [2.243, 10.969, 11.184], [0.48, 4.001, 11.773], [0.48, 11.433, 11.773], [0.415, 7.172, 11.783], [0.415, 14.605, 11.783], [2.046, 1.812, 11.741], [2.046, 9.245, 11.741], [2.609, 7.055, 13.41], [2.609, 14.488, 13.41], [5.633, 3.508, 13.427], [5.633, 10.941, 13.427], [2.61, 3.924, 13.506], [2.61, 11.356, 13.506], [5.634, 0.377, 13.523], [5.634, 7.81, 13.523], [6.213, 5.557, 15.169], [6.196, 12.992, 15.181], [0.546, 0.233, 15.144], [0.573, 7.665, 15.107], [0.48, 3.364, 15.141], [0.457, 10.81, 15.109], [5.969, 3.816, 15.594], [5.948, 11.251, 15.613], [2.362, 7.261, 15.604], [2.34, 14.698, 15.585], [2.641, 1.758, 15.234], [2.636, 9.192, 15.246], [2.024, 5.491, 15.59], [2.014, 12.928, 15.586], [2.333, 3.56, 15.153], [2.307, 10.988, 15.149], [5.957, 0.13, 15.181], [5.989, 7.566, 15.175], [4.199, 7.092, 15.72], [4.176, 14.519, 15.706], [4.135, 3.932, 15.728], [4.115, 11.353, 15.749], [5.742, 1.848, 15.753], [5.759, 9.279, 15.763], [6.266, 3.904, 17.404], [6.244, 11.361, 17.42], [2.125, 0.109, 17.401], [2.14, 7.503, 17.409], [6.478, 7.088, 17.296], [6.31, 14.516, 17.345], [2.057, 3.568, 17.337], [1.911, 10.998, 17.297], [2.649, 5.57, 19.265], [2.556, 12.997, 19.174], [4.195, 3.457, 19.153], [4.126, 10.911, 18.99], [4.228, 0.223, 19.157], [4.307, 7.651, 18.969], [2.483, 7.486, 19.33], [2.368, 14.914, 19.312], [6.057, 3.594, 19.316], [5.96, 11.011, 19.324], [6.292, 1.777, 19.162], [6.303, 9.218, 19.106], [5.787, 5.547, 19.49], [5.719, 12.956, 19.599], [6.056, -0.176, 19.039], [6.162, 7.272, 18.977], [2.346, 3.74, 19.027], [2.255, 11.172, 18.977], [0.608, 3.979, 19.675], [0.538, 11.348, 19.72], [0.604, 7.199, 19.718], [0.527, 14.594, 19.674], [2.157, 1.889, 19.499], [2.177, 9.318, 19.428], [3.018, 7.56, 21.217], [2.587, 14.767, 21.272], [5.886, 3.451, 21.259], [5.471, 10.645, 21.212], [11.681, 6.972, 22.446], [6.79, 7.012, 22.563], [5.483, 9.142, 22.485], [9.193, 6.945, 22.581], [7.894, 9.11, 22.621], [6.561, 11.261, 22.589], [5.147, 13.375, 22.58], [10.268, 9.07, 22.486], [8.978, 11.202, 22.566], [7.513, 13.366, 22.614], [6.201, 15.429, 22.608], [4.704, 17.602, 22.534], [11.378, 11.202, 22.463], [9.947, 13.339, 22.506], [8.595, 15.466, 22.533], [7.179, 17.588, 22.496], [5.8, 19.745, 22.521], [11.069, 15.465, 22.526], [9.571, 17.665, 22.58], [8.265, 19.698, 22.61], [10.644, 19.703, 22.62], [5.588, 6.269, 24.413], [8.007, 6.249, 24.479], [6.634, 8.384, 24.47], [10.454, 6.265, 24.509], [9.082, 8.373, 24.508], [7.718, 10.501, 24.495], [6.318, 12.628, 24.497], [11.523, 8.37, 24.446], [10.157, 10.474, 24.411], [8.764, 12.609, 24.47], [7.37, 14.752, 24.496], [5.95, 16.878, 24.496], [5.273, 10.496, 24.532], [11.156, 12.597, 24.444], [9.777, 14.739, 24.535], [8.366, 16.872, 24.448], [6.991, 18.986, 24.496], [4.924, 14.739, 24.476], [10.807, 16.86, 24.452], [9.426, 18.985, 24.498], [4.58, 18.991, 24.507], [11.663, 6.971, 26.423], [6.812, 6.971, 26.423], [5.426, 9.095, 26.423], [9.237, 6.971, 26.423], [7.851, 9.095, 26.423], [6.465, 11.218, 26.423], [5.079, 13.342, 26.423], [10.277, 9.095, 26.423], [8.891, 11.218, 26.423], [7.505, 13.342, 26.423], [6.119, 15.465, 26.423], [4.733, 17.589, 26.423], [11.316, 11.218, 26.423], [9.93, 13.342, 26.423], [8.544, 15.465, 26.423], [7.158, 17.589, 26.423], [5.772, 19.712, 26.423], [10.97, 15.465, 26.423], [9.584, 17.589, 26.423], [8.198, 19.712, 26.423], [10.623, 19.712, 26.423], [5.657, 6.263, 28.427], [8.082, 6.263, 28.427], [6.696, 8.387, 28.427], [10.508, 6.263, 28.427], [9.122, 8.387, 28.427], [7.736, 10.51, 28.427], [6.35, 12.634, 28.427], [11.547, 8.387, 28.427], [10.161, 10.51, 28.427], [8.775, 12.634, 28.427], [7.389, 14.758, 28.427], [6.003, 16.881, 28.427], [5.31, 10.51, 28.427], [11.201, 12.634, 28.427], [9.815, 14.758, 28.427], [8.429, 16.881, 28.427], [7.043, 19.005, 28.427], [4.964, 14.758, 28.427], [10.854, 16.881, 28.427], [9.468, 19.005, 28.427], [4.617, 19.005, 28.427]]}, "structure_relaxed_by_DFT": {"cell_angstrom": [[7.277, 0.0, 0.0], [0.0, 14.865, 0.0], [0.0, 0.0, 33.927]], "elements": ["O", "O", "O", "O", "O", "O", "O", "O", "O", "O", "W", "W", "W", "W", "O", "O", "O", "O", "W", "W", "W", "W", "O", "O", "O", "O", "O", "O", "O", "O", "O", "O", "O", "O", "O", "O", "O", "O", "O", "O", "O", "O", "W", "W", "W", "W", "O", "O", "O", "O", "W", "W", "W", "W", "O", "O", "O", "O", "O", "O", "O", "O", "O", "O", "O", "O", "O", "O", "O", "O", "O", "O", "O", "O", "W", "W", "W", "W", "O", "O", "O", "O", "W", "W", "W", "W", "O", "O", "O", "O", "O", "O", "O", "O", "O", "O", "O", "O", "O", "O", "O", "O", "O", "O", "O", "O", "W", "W", "W", "W", "O", "O", "O", "O", "W", "W", "W", "W", "O", "O", "O", "O", "O", "O", "O", "O", "O", "O", "Co", "Co", "Co", "Co", "Co", "Co", "Co", "Co", "Co", "Co", "Co", "Co", "Co", "Co", "Co", "Co", "Co", "Co", "Co", "Co", "Co", "Co", "Co", "Co", "Co", "Co", "Co", "Co", "Co", "Co", "Co", "Co", "Co", "Co", "Co", "Co", "Co", "Co", "Co", "Co", "Co", "Co", "Co", "Co", "Co", "Co", "Co", "Co", "Co", "Co", "Co", "Co", "Co", "Co", "Co", "Co", "Co", "Co", "Co", "Co", "Co", "Co", "Co", "Co", "Co", "Co", "Co", "Co", "Co", "Co", "Co", "Co", "Co", "Co", "Co", "Co", "Co", "Co", "Co", "Co", "Co", "Co", "Co", "Co"], "positions_angstrom": [[2.496, 3.862, 5.516], [2.496, 11.294, 5.516], [5.544, 0.292, 5.5], [5.544, 7.724, 5.5], [6.014, 5.604, 7.262], [6.014, 13.036, 7.262], [0.443, 0.199, 7.166], [0.443, 7.631, 7.166], [0.349, 3.53, 7.195], [0.349, 10.962, 7.195], [5.916, 3.893, 7.898], [5.916, 11.325, 7.898], [2.147, 7.356, 7.901], [2.147, 14.789, 7.901], [2.436, 1.771, 7.266], [2.436, 9.203, 7.266], [1.993, 5.554, 7.687], [1.993, 12.986, 7.687], [2.249, 3.606, 7.164], [2.249, 11.038, 7.164], [5.81, 0.164, 7.158], [5.81, 7.596, 7.158], [4.001, 7.247, 7.718], [4.001, 14.679, 7.718], [4.058, 3.915, 7.767], [4.058, 11.347, 7.767], [5.695, 1.956, 7.661], [5.695, 9.389, 7.661], [6.216, 4.09, 9.584], [6.216, 11.522, 9.584], [1.895, 0.189, 9.588], [1.895, 7.621, 9.588], [6.154, 7.292, 9.467], [6.154, 14.724, 9.467], [1.942, 3.378, 9.484], [1.942, 10.81, 9.484], [2.492, 5.518, 11.187], [2.492, 12.951, 11.187], [4.108, 3.466, 11.165], [4.108, 10.898, 11.165], [4.07, 0.284, 11.188], [4.07, 7.716, 11.188], [2.287, 7.246, 11.736], [2.287, 14.679, 11.736], [5.888, 3.876, 11.767], [5.888, 11.308, 11.767], [6.212, 1.935, 11.24], [6.212, 9.367, 11.24], [5.605, 5.664, 11.728], [5.605, 13.096, 11.728], [5.929, 0.155, 11.164], [5.929, 7.587, 11.164], [2.243, 3.537, 11.184], [2.243, 10.969, 11.184], [0.48, 4.001, 11.773], [0.48, 11.433, 11.773], [0.415, 7.172, 11.783], [0.415, 14.605, 11.783], [2.046, 1.812, 11.741], [2.046, 9.245, 11.741], [2.609, 7.055, 13.41], [2.609, 14.488, 13.41], [5.633, 3.508, 13.427], [5.633, 10.941, 13.427], [2.61, 3.924, 13.506], [2.61, 11.356, 13.506], [5.634, 0.377, 13.523], [5.634, 7.81, 13.523], [6.19, 5.569, 15.172], [6.171, 13.005, 15.184], [0.544, 0.249, 15.148], [0.567, 7.68, 15.102], [0.482, 3.421, 15.131], [0.463, 10.871, 15.114], [5.984, 3.782, 15.662], [5.968, 11.219, 15.697], [2.335, 7.334, 15.675], [2.314, 14.772, 15.697], [2.62, 1.786, 15.27], [2.618, 9.222, 15.271], [2.043, 5.525, 15.617], [2.035, 12.966, 15.624], [2.344, 3.624, 15.168], [2.324, 11.057, 15.166], [5.949, 0.083, 15.177], [5.976, 7.522, 15.173], [4.18, 7.146, 15.747], [4.157, 14.58, 15.748], [4.138, 3.953, 15.759], [4.121, 11.377, 15.777], [5.758, 1.87, 15.741], [5.772, 9.304, 15.751], [6.302, 3.938, 17.436], [6.282, 11.396, 17.454], [2.068, 0.139, 17.476], [2.083, 7.544, 17.45], [6.466, 7.133, 17.293], [6.332, 14.563, 17.343], [2.012, 3.513, 17.343], [1.895, 10.954, 17.314], [2.653, 5.541, 19.277], [2.566, 12.971, 19.209], [4.185, 3.44, 19.139], [4.13, 10.888, 18.976], [4.221, 0.232, 19.17], [4.281, 7.671, 18.965], [2.459, 7.435, 19.417], [2.363, 14.859, 19.456], [6.042, 3.673, 19.4], [5.948, 11.086, 19.449], [6.304, 1.804, 19.182], [6.312, 9.246, 19.137], [5.766, 5.587, 19.498], [5.708, 12.987, 19.599], [6.057, -0.088, 19.029], [6.137, 7.355, 18.97], [2.333, 3.686, 19.027], [2.262, 11.121, 18.988], [0.616, 3.992, 19.714], [0.543, 11.362, 19.743], [0.583, 7.182, 19.729], [0.502, 14.577, 19.74], [2.142, 1.879, 19.574], [2.154, 9.312, 19.504], [2.968, 7.494, 21.222], [2.62, 14.734, 21.306], [5.843, 3.483, 21.258], [5.496, 10.714, 21.217], [11.658, 6.998, 22.559], [6.773, 6.99, 22.752], [5.471, 9.095, 22.599], [9.182, 6.961, 22.771], [7.858, 9.11, 22.794], [6.558, 11.262, 22.772], [5.139, 13.361, 22.768], [10.252, 9.08, 22.56], [8.956, 11.193, 22.738], [7.54, 13.355, 22.773], [6.179, 15.454, 22.784], [4.725, 17.59, 22.682], [11.345, 11.214, 22.609], [9.978, 13.276, 22.656], [8.566, 15.494, 22.687], [7.173, 17.586, 22.599], [5.778, 19.757, 22.644], [11.056, 15.498, 22.703], [9.583, 17.628, 22.764], [8.221, 19.719, 22.78], [10.628, 19.722, 22.8], [5.521, 6.225, 24.666], [7.959, 6.243, 24.718], [6.581, 8.37, 24.678], [10.401, 6.247, 24.688], [9.039, 8.364, 24.683], [7.67, 10.477, 24.718], [6.278, 12.606, 24.707], [11.458, 8.365, 24.558], [10.116, 10.456, 24.642], [8.715, 12.59, 24.664], [7.316, 14.731, 24.7], [5.894, 16.859, 24.654], [5.239, 10.474, 24.65], [11.132, 12.583, 24.637], [9.725, 14.711, 24.662], [8.309, 16.856, 24.656], [6.938, 18.97, 24.636], [4.87, 14.723, 24.697], [10.747, 16.835, 24.684], [9.368, 18.971, 24.724], [4.526, 18.954, 24.672], [11.742, 7.006, 26.724], [6.89, 7.006, 26.724], [5.504, 9.129, 26.724], [9.316, 7.006, 26.724], [7.93, 9.129, 26.724], [6.544, 11.253, 26.724], [5.158, 13.376, 26.724], [10.356, 9.129, 26.724], [8.97, 11.253, 26.724], [7.584, 13.376, 26.724], [6.198, 15.5, 26.724], [4.811, 17.623, 26.724], [11.395, 11.253, 26.724], [10.009, 13.376, 26.724], [8.623, 15.5, 26.724], [7.237, 17.623, 26.724], [5.851, 19.747, 26.724], [11.049, 15.5, 26.724], [9.663, 17.623, 26.724], [8.276, 19.747, 26.724], [10.702, 19.747, 26.724], [5.736, 6.298, 28.728], [8.161, 6.298, 28.728], [6.775, 8.421, 28.728], [10.587, 6.298, 28.728], [9.201, 8.421, 28.728], [7.815, 10.545, 28.728], [6.428, 12.668, 28.728], [11.626, 8.421, 28.728], [10.24, 10.545, 28.728], [8.854, 12.668, 28.728], [7.468, 14.792, 28.728], [6.082, 16.915, 28.728], [5.389, 10.545, 28.728], [11.28, 12.668, 28.728], [9.894, 14.792, 28.728], [8.508, 16.915, 28.728], [7.122, 19.039, 28.728], [5.042, 14.792, 28.728], [10.933, 16.915, 28.728], [9.547, 19.039, 28.728], [4.696, 19.039, 28.728]]}, "run_times": ["search of a film's placings with PET-MAD (212 atoms): 371 s on 16 vCPUs (AMD EPYC).", "r²SCAN+rVV10 relaxation of a slab, 2 runs (212 atoms): 339 to 4,869 s each on 60 vCPUs (Intel Xeon).", "r²SCAN+rVV10 relaxation of a slab, 4 runs (84 to 128 atoms): 89 to 1,776 s each on 16 vCPUs (AMD EPYC).", "r²SCAN+rVV10 levels of a slab (212 atoms): 348 s on 60 vCPUs (AMD EPYC)."]}